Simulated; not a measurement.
{"fragment": "CH2", "formula": "CH2", "face": "Rh(211)", "about": "Part of a network of reactions for the thermal atomic layer deposition of Rh on itself. The slab was cut from the crystal at rev-vdW-DF2's lattice (a = 3.811 Å), and is 8.4 Å thick, with its lowest 50% of atoms held. It has (111) terraces three atoms wide, between (100) steps. In rev-vdW-DF2's tests of this slab with Cl, CO and an adatom, a finer k-mesh than the energies' moved an energy of adsorption by up to 0.02 eV (1.3%), a wider cell (where the site was the same) by 0.006 eV (0.4%), and more held layers by 0.03 eV (1.7%), where the percentages are of those energies' mean size. The clean slab has no moment in rev-vdW-DF2, but r²SCAN+rVV10 has a magnetic state that is 2 meV an atom lower, which isn't used.", "method": "Plane-wave PAW DFT. rev-vdW-DF2 made the structures and vibrations, from starts that learned potentials proposed, and r²SCAN+rVV10, optB88-vdW and RPBE are single points on those structures. optB88-vdW is close kin to rev-vdW-DF2, so their agreement shows little, and RPBE has no dispersion, so it binds large fragments too weakly. A star marks what is adsorbed. Each fragment is alone in its cell on a clean face, where a film that grows is crowded and rough. Energies are electronic, with no zero-point energy unless they say so. The slab is Rh72, with its lowest 36 atoms held, in a cell of 1.07 nm² by 25 Å, with a dipole correction. Its k-mesh is 2×2 shifted for structures and 3×3 for energies, which are extrapolated from a Gaussian smearing of 0.2 eV. Each energy had a search for lower electronic states. rev-vdW-DF2's also tested for a magnet, and the other methods have spin only where it found one. Free molecules and solids were relaxed in rev-vdW-DF2 too, in cells and meshes of their own, and each method has one cutoff for them and the slab. Atoms count as bonded within 1.22 times the sum of their covalent radii plus 0.1 Å, and hollows of different stacking aren't told apart. Wavenumbers are with the slab held still, so by the reduced mass the stretch of a bond to one of its atoms is too low, by up to about half where that atom is much the lighter.", "search": "The learned potential PET-MAD relaxed 32 starts, which were made by docking it at random sites. It then tried 16 changes to the lowest. Another learned potential relaxed 96 more starts. DFT relaxed 5 of the proposed structures.", "known_errors": ["Against 9 binding energies of H, O and small molecules on Ru, Rh and Ir, derived from measurements, the mean absolute error was 0.33 eV (29% of the mean size) in rev-vdW-DF2, 0.49 (43%) in r²SCAN+rVV10, 0.33 (29%) in optB88-vdW and 0.29 (25%) in RPBE. In rev-vdW-DF2, all of them were too strong. RPBE's error is mostly that of NH₃ and two alkanes, which it binds too weakly or not at all. In rev-vdW-DF2, 7 differences between them of over 0.2 eV (0.61 on average) were 25% off, and 100% had the right sign. So rev-vdW-DF2 missed our pass mark (0.2 eV and 25%, with differences under 50% off and 85% right in sign). Trends between faces are barely tested. No measured case had a halogen, a precursor or a large ligand, or was on Mo or a compound.", "A random 75 early fragments were searched again, about three times as hard and from another seed. In rev-vdW-DF2 that found a state over 0.1 eV lower (3% of a mean formation energy) in 6 of them, by at most 0.8 eV. The larger ones among them had had about 50 to 65 starts on PET-MAD, where later ones have 112."], "formation_energy_eV": {"reaction": "CH4(g) → CH2* + H2(g)", "rev-vdW-DF2": 0.52, "r²SCAN+rVV10": 0.52, "optB88-vdW": 0.52, "RPBE": 0.89, "range": "0.37 eV, 60% of their mean size (0.00 eV without RPBE)", "signs": "agree"}, "in_rev-vdW-DF2": {"bonded": "C to 2 Rh", "bonds_to_the_slab_Å": {"C1–Rh(s)": [2.01, 2.01]}, "own_bonds_Å": {"C1–H2": 1.1, "C1–H3": 1.1}, "bader_charge_e": -0.2, "bader_charges_e": {"C1": -0.3, "H2": 0.05, "H3": 0.05}, "work_function_eV": {"clean": 5.15, "with_it": 5.07}, "d_band_centre_of_the_bonded_atoms_when_clean_eV": -1.6, "largest_move_of_a_slab_atom_Å": 0.09, "wavenumbers_cm-1": "78 362 531 544 574 750 1268 2906 3002", "poses_and_their_eV_above_it_on_the_structures_mesh": [["C to 2 Rh", 0.0], ["C to 3 Rh; H to 1 Rh", 0.16], ["C to 2 Rh", 0.2]], "structure_Å": "C1 0.00 0.00 1.52; H2 0.67 0.82 1.84; H3 -0.46 -0.56 2.36; Rh(s) -1.31 0.48 0.08; Rh(s) 0.74 -1.19 0.08"}, "run_times": ["a search for a fragment's poses with the learned potential PET-MAD (75 atoms): 116 s on 16 vCPUs (AMD EPYC).", "relaxations with a learned potential, and not DFT (75 atoms): 8 s on one shared H100.", "rev-vdW-DF2 relaxation of a slab, 6 runs (72 to 75 atoms): 34 to 292 s each on 16 vCPUs (AMD EPYC, Intel Xeon).", "rev-vdW-DF2 single point on a slab, with a search for lower electronic states, 3 runs (72 to 75 atoms): 25 to 526 s each on 16 vCPUs (AMD EPYC, Intel Xeon).", "r²SCAN+rVV10 single point on a slab, with a search for lower electronic states, 2 runs (72 to 75 atoms): 122 to 644 s each on 16 vCPUs (AMD EPYC, Intel Xeon).", "optB88-vdW single point on a slab, with a search for lower electronic states, 2 runs (72 to 75 atoms): 38 to 70 s each on 16 vCPUs (AMD EPYC).", "RPBE single point on a slab, with a search for lower electronic states, 2 runs (72 to 75 atoms): 29 to 96 s each on 16 vCPUs (AMD EPYC, Intel Xeon).", "rev-vdW-DF2 force constants of an adsorbate by finite differences in the DFT code (75 atoms): 447 s on 16 vCPUs (Intel Xeon)."]}